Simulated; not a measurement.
{"formula": "CaGe2O5", "space_group": "P-1", "property": "point defect", "of": {"defect": "F on O's site", "site": ["O", "2i", 0.068, 0.9299, 0.2459]}, "method": {"name": "HSE06 supercell at one k-point, with the atoms held where r²SCAN left them after a search in PBEsol, and corrected for its size", "program": "VASP 6.6.1, with our DFT code for the band gap and the permittivities, and pydefect 0.10.1 for the correction", "known_error": "Twenty donors' levels were 0.13 eV from measured ones on average, but the eight deeper than 0.1 eV were 0.3 off and the worst 1.2."}, "notes": ["Charges from +1 to −1 were calculated, in a supercell of 80 atoms whose images lie 9.9 Å apart. There, at one mean-value k-point, away from Γ, VASP relaxed ten defect structures with PBEsol, and then, with r²SCAN, the best at each charge that the defect held. A relaxation stops, often at its first step in the second functional, once it is predicted to gain under 4 meV more in the first or 8 meV in the second, and that gain is counted. One that runs out of steps may have up to 50 meV left. The size correction (after Kumagai and Oba) uses a static permittivity of 10.7 to 12.1 by axis. Of three sites it is on the one that is lowest at a charge of +1, by 0.45 and 0.81 eV in PBEsol. Its other charges were started only there, and on another site its levels may differ. Of the five sites that O has, only three were calculated.", "Only the nearest neighbours are listed, so longer bonds may be left out.", "The remaining notes are on the crystal's structure and ground state.", "The gap in r²SCAN is typically 20 to 30% too narrow, by our tests."], "caution": "Some of these results are doubtful; see the notes after them.", "values": {"host_band_gap_eV": 4.62, "stable_charges": null, "transition_levels": [{"charges": "+1/-1", "above_valence_band_eV": null, "below_conduction_band_eV": null}]}, "structure": {"cell": {"a": 5.424, "b": 5.536, "c": 6.882, "alpha": 105.19, "beta": 101.96, "gamma": 106.73}, "sites": [["Ca", "2i", 0.3387, 0.6807, 0.2308], ["Ge", "1a", 0, 0, 0], ["Ge", "1b", 0, 0, 0.5], ["Ge", "2i", 0.3113, 0.6807, 0.7421], ["O", "2i", 0.068, 0.9299, 0.2459], ["O", "2i", 0.0787, 0.6851, 0.8849], ["O", "2i", 0.2597, 0.3571, 0.5812], ["O", "2i", 0.3, 0.8867, 0.589], ["O", "2i", 0.3777, 0.2346, 0.0656]], "relaxed_in": "r²SCAN", "starting_structure": "a measured one from the Crystallography Open Database"}, "ground_state": {"method": "r²SCAN", "program": "our DFT code", "energy_above_hull_meV_per_atom": 0, "magnetic_order": "none"}, "notes_on_the_results": {"notes": ["VASP then ran HSE06 on three of the defect's structures and on the perfect cell, with the atoms held. Those are the states that were stable in r²SCAN or might become so, and the hybrid hasn't tested any other charge. The valence-band top is the perfect cell's highest level, moved by r²SCAN's step from its k-point to the true top, and the gap of 4.6 eV is HSE06's by our DFT code.", "As the Fermi level rises through the gap, the defect's charge seems to go from +1 to −1. (+1/−1) isn't settled: at a charge of 0, the study in r²SCAN, with self-interaction taken out, traps its electron, and the hybrid binds it less than that study does, and by under 0.6 eV if at all, on a structure from that study. Whatever that state's energy, the charges +1 and −1 cross 4.56 eV above the valence-band top and 0.06 eV below the conduction-band bottom, so the donor level is at least that deep. The charge of −1 may not be stable at all, since the state at a charge of 0 may lie lower.", "Counting from the valence-band top, the study from r²SCAN's energies, in the same gap, has (+1/0) at 4.30 eV. That study's energy at a charge of 0 isn't plain r²SCAN's, whose self-interaction tends to spread a carrier. The trapped electron's energy is taken from its orbital, as calculated in the same structure without that carrier. Not all of that study's levels are settled.", "At a charge of +1, it has 2 Ge at 1.97 Å and 1 Ca at 2.37 Å, where O had 2 Ge at 1.82 Å and 1 Ca at 2.29 Å. At a charge of −1, it has 1 Ge at 1.82 Å and 1 Ca at 2.26 Å, where O had 2 Ge at 1.82 Å and 1 Ca at 2.29 Å, and lies 0.5 Å off the site.", "With self-interaction taken out, the study in r²SCAN traps an electron 0.32 eV from the conduction-band bottom, at a charge of 0. Methods can differ by half an eV or more on such a carrier, even on one structure.", "These further numbers aren't settled. A state at a charge of 0 isn't counted, since a carrier is bound less than in r²SCAN with its self-interaction taken out. If it is counted, then by HSE06's own states, at +1, 0 and −1, (+1/0) lies 0.25 eV inside the conduction band.", "No starting structure put a second electron into the first one's distortion, so a state with two may lie lower than any here, which would deepen its level or add one.", "HSE06 often makes so wide a gap too narrow, by a few tenths of an eV or, in the widest, by over 2 eV, so levels may lie further from one edge or both than is given, and one just inside the true gap may be missed.", "Another form of this crystal is 2 meV per atom lower, so this one may be unstable to a distortion that this supercell can't hold."]}, "run_times": {"this_property": ["Our DFT code, r²SCAN single point (16 atoms, 60 k-points): 7 s on 4 vCPUs (AMD EPYC).", "Our DFT code, HSE06 single point with band energies (16 atoms, 36 k-points, bands at 1 k-point): 27 s on 16 vCPUs (AMD EPYC).", "Our DFT code, r²SCAN single point with band energies (16 atoms, 120 k-points, bands at 4 k-points): 8 s on 16 vCPUs (AMD EPYC).", "Our DFT code, r²SCAN DFPT Γ-point phonons, permittivity and Born charges with their ground state (16 atoms, 60 k-points, 60-point k-mesh for the density and further k-points of its own for the field's response): 38 s on 16 vCPUs (AMD EPYC).", "pydefect, finite-size charge corrections, 15 runs: 2 to 5 s each on 4 vCPUs (AMD EPYC), summing to 45 s.", "Its runs, timed or not, include those on the perfect crystal, and the semilocal search for the defect's structures."]}}